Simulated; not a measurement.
{"formula": "V2Ru3Ir3", "space_group": "P-6m2", "property": "Mössbauer parameters", "of": {"nucleus": "99Ru"}, "method": {"name": "r²SCAN", "program": "dft", "known_error": "In our tests its isomer shifts missed 11 measured ones by 0.06 mm/s on average, of a range of 1.9."}, "notes": ["The parameters are for atoms at rest. Velocities are for the γ ray of 89.4 keV. The coupling is eQVzz, for the excited level's tabulated quadrupole moment Q of +231 mb (Stone, IAEA, INDC(NDS)-0833, 2021).", "The isomer shift is against Ru metal, from the density at the nucleus by a straight line that is fitted to the measured shifts of 11 sites. Four of those are complex ions, which we calculated in salts of our own choice. We haven't compared this nucleus's calculated couplings with measured ones.", "Spin–orbit coupling is left out, which can move the gradients at and beside Ir. In our tests it moved some heavy elements' by next to nothing, and Bi's in Bi₂Se₃ by over half."], "caution": "The crystal's structure or ground state is in some doubt; see the notes after the results.", "structure": {"cell": {"a": 5.413, "c": 4.287}, "sites": [["V", "1a", 0, 0, 0], ["V", "1d", "1/3", "2/3", 0.5], ["Ru", "3j", 0.4972, 0.5028, 0], ["Ir", "3k", 0.8346, 0.1654, 0.5]], "relaxed_in": "r²SCAN", "starting_structure": "a calculated one from the Open Quantum Materials Database"}, "values": {"sites": {"Ru": {"isomer_shift_mm_per_s": 0.0, "quadrupole_coupling_mm_per_s": -0.21, "Vzz_1e21_V_per_m2": -2.77, "asymmetry": 0.2, "Vzz_axis": "along c"}}}, "ground_state": {"method": "r²SCAN", "program": "dft", "energy_above_hull_meV_per_atom": 20, "magnetic_order": "none"}, "notes_on_the_results": {"notes": ["By Löwdin's projections, Ru's d orbitals hold 7.28 electrons, and dxy + dx²−y² − (dxz + dyz)/2 − dz² is +0.03, with z along the axis of Vzz. These counts move charge from anions to cations, so they compare only between sites with like neighbours, and to about 0.03 electron. A positive imbalance makes Vzz more positive, but uneven p orbitals, which aren't counted, often outweigh it.", "The remaining notes are on the crystal's structure and ground state.", "Another structure of this formula, one from OQMD in space group Pm, lies 17 meV per atom below the crystal."]}, "run_times": {"this_property": ["r²SCAN single point with electric field gradients (8 atoms, 4,275 k-points): 29 s on 16 vCPUs (Intel Xeon).", "r²SCAN single point with electric field gradients (8 atoms, 2,160 k-points): 68 s on 4 vCPUs (Intel Xeon).", "r²SCAN single point (8 atoms, 972 k-points): 49 s on 4 vCPUs (Intel Xeon).", "Together these used 16 vCPU-minutes."]}}